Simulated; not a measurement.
{"formula": "Cs3Sc2USe6", "space_group": "C2/m", "property": "effective masses", "method": {"name": "r²SCAN+rVV10 without spin–orbit coupling or phonons, as the bare bands' conductivity masses, averaged over each edge's carriers at 300 K", "program": "The DFT code and BoltzTraP2 26.3.1", "known_error": "Our tests don't cover masses that fail their checks, or that are from a gap under 0.1 eV."}, "notes": ["Carrier masses, by BoltzTraP2 on the DFT code's bands in r²SCAN+rVV10 without spin–orbit coupling, whose gap is 0.07 eV. They are averaged over the carriers in all of a band edge's valleys at 300 K, with one relaxation time, and over magnetic domains. The figures in these notes are only a guide, and aren't given as values.", "Values are capped at 50 mₑ. A heavier mass is only rough, and the interpolation's noise can make it far too light.", "In reality an actinide's 5f bands are much changed by spin–orbit coupling and by correlation, which are left out, so the figures for any edge that is made of them are only a rough guide.", "The remaining notes are on the crystal's structure and ground state.", "A partly filled 5f shell has several states in r²SCAN, and a calculation can end in one that is up to 0.1 eV per atom above the lowest, with another gap and another ranking of the magnetic orders.", "The ground state's moments on uranium are the spins alone, without the orbital moments that spin–orbit coupling brings. The real moments on uranium, and their order, may be quite different, or they may vanish.", "r²SCAN puts the filled 5f levels of uranium too high and the empty ones too low, so the real gap may be much wider than r²SCAN's.", "r²SCAN+rVV10 can choose the wrong magnetic order, or give one to a crystal that really has none."], "caution": "Some of these results are doubtful; see the notes after them.", "values": {"electron_mass_mₑ": null, "hole_mass_mₑ": null}, "structure": {"cell": {"a": 7.138, "b": 12.362, "c": 8.623, "beta": 106.05}, "sites": [["Cs", "2a", 0, 0, 0], ["Cs", "4g", 0, 0.3366, 0], ["Sc", "4h", 0, 0.1669, 0.5], ["U", "2d", 0, 0.5, 0.5], ["Se", "4i", 0.2093, 0, 0.6811], ["Se", "8j", 0.2365, 0.3244, 0.6826]], "relaxed_in": "r²SCAN+rVV10", "starting_structure": "a calculated one from the Alexandria database"}, "ground_state": {"method": "r²SCAN+rVV10", "program": "dft", "energy_above_hull_meV_per_atom": 13, "magnetic_order": "antiferromagnetic"}, "notes_on_the_results": {"notes": ["Electrons: 0.52 mₑ along b, 0.53 normal to the bc plane and 0.72 along c, with a harmonic mean of 0.58. Their density-of-states mass, with all bands and valleys, is 0.92 mₑ. At the edge's own wavevector, the next band of its spin lies 0.03 eV higher. Among the states within 0.1 eV of the edge, that vertical distance falls to about 0.01 eV.", "Holes: 6.04 mₑ along b, 9.46 along a and 300 normal to the ab plane, with a harmonic mean of 10.9. Their density-of-states mass, with all bands and valleys, is 8.52 mₑ. At the edge's own wavevector, the next band of its spin lies 0.09 eV lower. Among the states within 0.1 eV of the edge, that vertical distance falls to zero.", "The magnetic cell is twice as large as the crystal's primitive cell. That folds the bands, so the next band can be the same one, brought from another wavevector.", "With a gap under 0.1 eV the masses are unsure, since a slight error in the levels could close it, or change a light mass greatly.", "The remaining notes are on the crystal's structure and ground state.", "The ground state's band edges weren't searched for again with spin–orbit coupling, so its gap with that may be too wide."]}, "run_times": {"this_property": ["r²SCAN+rVV10 single point with band energies, 6 runs (24 atoms, 140 k-points, spin-polarised): from 6.2 min (bands at 287 k-points) to 14 min (bands at 320 k-points) on 16 vCPUs, summing to 56 min.", "BoltzTraP2, band interpolation and Boltzmann transport (24 atoms, 14 bands, 591 irreducible k-points): 32 s on 4 vCPUs (AMD EPYC).", "Together these used 15 vCPU-hours."]}}